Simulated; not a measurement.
{"formula": "Rb2Mg3Cl8", "space_group": "C2/m", "property": "refractive index and optical absorption", "method": {"name": "r²SCAN+rVV10 by independent particles, moved to HSE06's gap, without excitons, local fields, phonons or spin–orbit coupling", "program": "dft", "known_error": "In our tests on 54 crystals with direct gaps over 1.2 eV, it missed the refractive index measured below the gap by 3% on average, while Abbe numbers were about a quarter too high, and absorption near the edge was often only half the measured."}, "notes": ["The onsets rest on HSE06's gap, which is too narrow in such halides, and leave out excitons, which lower a real edge and so take back part of that error. In our tests on five, that gap lay from 1.5 eV under the measured edge of absorption to 0.3 above it.", "The remaining notes are on the crystal's structure and ground state.", "The gap of a halide in r²SCAN+rVV10 is typically 25 to 35% too narrow, by our tests."], "structure": {"cell": {"a": 15.525, "b": 7.48, "c": 6.45, "beta": 107.22}, "sites": [["Rb", "4i", 0.2624, 0, 0.83], ["Mg", "2a", 0, 0, 0], ["Mg", "4h", 0, 0.2609, 0.5], ["Cl", "4i", 0.0929, 0, 0.3965], ["Cl", "4i", 0.3981, 0, 0.5486], ["Cl", "8j", 0.0908, 0.2318, 0.8871]], "relaxed_in": "r²SCAN+rVV10", "starting_structure": "a calculated one from the Alexandria database"}, "values": {"refractive_index_at_long_wavelengths": 1.61, "electronic_permittivity": 2.59, "refractive_index_at_589_nm": 1.63, "birefringence_at_long_wavelengths": 0.007, "birefringence_at_589_nm": 0.007, "abbe_number": 53, "onset_of_direct_absorption_at_1_per_μm_eV": 6.4, "onset_above_band_gap_eV": 0.15, "onset_of_direct_absorption_at_10_per_μm_eV": 7.6, "direct_absorption_at_589_nm_per_μm": 0, "efficiency_of_an_ideal_solar_cell_0.5_μm_thick_by_direct_absorption_percent": 0.0}, "ground_state": {"method": "r²SCAN+rVV10", "program": "dft", "energy_above_hull_meV_per_atom": 37, "magnetic_order": "none"}, "notes_on_the_results": {"notes": ["Every transition is moved up by 0.77 eV, which makes the least direct gap 6.32 eV, as in HSE06. The band gap in HSE06 is 6.25 eV, and without phonons nothing is absorbed between the two.", "The transition across r²SCAN+rVV10's least direct gap, at Γ, is allowed: its Kane energy 2|p|²/m is 1.25 eV, as a mean over polarisations. Another strong transition lies only 0.06 eV higher, and isn't counted.", "Some polarisation reaches 1 per μm at 6.35 eV, and at 6.68 eV all of them do, a spread of 0.33 eV. The first polarisation lies along b and the last perpendicular to the bc plane, 90° apart.", "Up to 13 eV, the mean ε₂, smoothed by 0.1 eV, has a peak of 4.8 at 10.5 eV."]}, "run_times": {"this_property": ["HSE06 single point with band energies (13 atoms, 16 k-points, bands at 4 k-points): 24 s on 16 vCPUs (Intel Xeon).", "r²SCAN+rVV10 single point with independent-particle optics (13 atoms, 48 k-points, 122 bands, k·p interpolation between the k-points): 76 s on 4 vCPUs (Intel Xeon).", "r²SCAN+rVV10 single point with independent-particle optics (13 atoms, 48 k-points, 1 k-point for the optics, 40 empty bands): 41 s on 4 vCPUs (Intel Xeon).", "Together these used 14 vCPU-minutes."]}}